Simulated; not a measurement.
{"formula": "HfAuIn", "space_group": "F-43m", "property": "effective masses", "method": {"name": "r²SCAN without spin–orbit coupling or phonons, as the bare bands' conductivity masses, averaged over each edge's carriers at 300 K", "program": "The DFT code and BoltzTraP2 26.3.1", "known_error": "In our tests against HSE06 with spin–orbit coupling, r²SCAN's mean masses were 8% off for the electrons of 12 semiconductors and 13% off for the holes of nine, which were mostly too light."}, "notes": ["The distance to the next band is the least at one k-point, among the states within 0.1 eV of the edge.", "Spin–orbit coupling on its heavy atoms can change the masses markedly.", "Spin–orbit coupling splits a degenerate valence top, and in our tests on nine cubic crystals made the holes' density-of-states mass 1.8 times lighter.", "The remaining notes are on the crystal's structure and ground state.", "In an intermetallic compound, boride, carbide or silicide of a transition metal, the gap in r²SCAN can be too wide as well as too narrow."], "structure": {"cell": {"a": 6.43}, "sites": [["Hf", "4a", 0, 0, 0], ["Au", "4c", 0.25, 0.25, 0.25], ["In", "4b", 0.5, 0.5, 0.5]], "relaxed_in": "r²SCAN", "starting_structure": "a calculated one from the Alexandria database"}, "values": {"electron_mass_mₑ": 0.4, "electron_density_of_states_mass_mₑ": 1.0, "effective_density_of_conduction_states_at_300_K_per_cm3": 2.7e+19, "conduction_bottom_at": "X", "distance_to_the_next_conduction_band_eV": 1.28, "hole_mass_mₑ": 0.9, "hole_density_of_states_mass_mₑ": 4.1, "effective_density_of_valence_states_at_300_K_per_cm3": 2.1e+20, "valence_top_at": "Γ", "distance_to_the_next_valence_band_eV": 0.0}, "ground_state": {"method": "r²SCAN", "program": "dft", "energy_above_hull_meV_per_atom": 0, "magnetic_order": "none"}, "notes_on_the_results": {"notes": ["Three bands meet at the valence top."]}, "run_times": {"this_property": ["r²SCAN single point with band energies, 7 runs (3 atoms, 7×7×7 k-mesh): from 7 s (bands at 1 k-point) to 16 s (bands at 320 k-points) on 4 vCPUs (AMD EPYC), summing to 83 s.", "BoltzTraP2, band interpolation and Boltzmann transport (3 atoms, 4 bands, 582 irreducible k-points): 30 s on 4 vCPUs (AMD EPYC).", "Together these used 7.5 vCPU-minutes."]}}